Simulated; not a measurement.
{"formula": "Ba2SmOsO6", "space_group": "Fm-3m", "property": "surface energy and band edges", "of": {"face": "(1 0 0)", "terminations": ["SmOsO4, with O at 1.96 Å beneath it as cut", "O, with 2 Ba at 0.16 Å beneath it as cut"]}, "method": {"name": "r²SCAN on a slab, with HSE06 for the band edges that are marked so", "program": "our DFT code", "known_error": "Magnets with a gap are untested, and on ten faces of other crystals ionisation energies were on average 0.8 eV too low in r²SCAN and 0.4 eV off in HSE06, and up to 1.7 and 1.1 too low."}, "notes": ["The slab was started in the crystal's magnetic order, and no other was tried at the face.", "The band edges are the crystal's own, and leave out the face's states in the gap, which either side may hold.", "The moments are sizes, for each element's outermost atoms, however deep those lie. Each is within a sphere whose radius is about 0.4 of its atom's shortest bond, so a change in that bond at the face changes the value by that alone.", "The cut breaks 22.3 Ba–O (3.00 Å), 2.8 Os–O (1.96 Å) and 2.8 Sm–O (2.27 Å) bonds per nm², for the two new faces together.", "The slab's two sides differ, so its energy and stress are their means, and any pair of numbers is in the order of the terminations.", "The slab's atoms weren't shaken in DFT, so any distortion that orders the orbitals at the face may have been missed. In our tests with a U on six faces whose ions have a choice of orbitals, shaking lowered two surface energies, by 12 and 23%.", "The band edges leave out the 4f levels of Sm, which may really lie in the gap and set the ionisation energy or the affinity.", "The slab is bare and stoichiometric. A learned potential (PET-OMat) chose its cut and starting positions, from which r²SCAN relaxed it, with its middle held. A reconstruction may have been missed.", "The values leave out spin–orbit coupling.", "The remaining notes are on the crystal's structure and ground state.", "Sm is calculated as trivalent, with its 4f electrons held in the core, so their moment and levels are left out. Its PAW file is pslibrary's, regenerated with an added f projector that was set by agreement with VASP.", "Sm's empty 4f level may really lie below the conduction band, and narrow the gap.", "The ground state's values with spin–orbit coupling are our DFT code's without it, plus the changes that VASP finds in r²SCAN, since our DFT code can't add it with our PAW files that hold 4f electrons in the core.", "The magnetic orders were compared without spin–orbit coupling, which is strong on Os, and can change which is lowest.", "r²SCAN can choose the wrong magnetic order, or give one to a crystal that really has none."], "caution": "Some of these results are doubtful; see the notes after them.", "values": {"mean_surface_energy_J_per_m2": 1.14, "ionisation_energy_eV": [3.62, 2.83], "electron_affinity_eV": [2.91, 2.12], "ionisation_energy_hse06_eV": [4.48, 3.58], "electron_affinity_hse06_eV": [2.6, 1.69], "filled_surface_states_above_valence_top_eV": 0.45, "mean_tensile_surface_stress_averaged_over_directions_N_per_m": 1.4, "outer_atoms_move_out_from_slab_middle_A": [{"O": -0.12, "Sm": 0.03, "Os": -0.21}, {"O": 0.0}], "moment_within_spheres_of_topmost_atoms_μB": [{"Os": 1.13}, {"Os": 1.33}], "their_moment_within_spheres_in_the_crystal_μB": [{"Os": 1.34}, {"Os": 1.34}]}, "structure": {"cell": {"a": 8.473}, "sites": [["Ba", "8c", 0.25, 0.25, 0.25], ["Sm", "4a", 0, 0, 0], ["Os", "4b", 0.5, 0.5, 0.5], ["O", "24e", 0.2685, 0, 0]], "relaxed_in": "r²SCAN", "starting_structure": "a calculated one from the Materials Project", "slab": {"atoms": 60, "thickness_A": 25.4, "surface_cell": {"a": 5.99, "b": 5.99, "gamma": 90.0}}}, "ground_state": {"method": "r²SCAN", "program": "our DFT code", "energy_above_hull_meV_per_atom": 0, "magnetic_order_without_4f_moments": "antiferromagnetic"}, "notes_on_the_results": {"notes": ["The slab has a gap of at most 0.2 eV. That may be because its faces have states of their own or charge passes between them, but also because its d or f electrons have filled other orbitals than in the crystal, so all its values are doubtful.", "The remaining notes are on the crystal's structure and ground state.", "Without a U, the gap in r²SCAN of a compound with moments on an open d shell can be several times too narrow."]}, "run_times": {"this_property": ["The learned potential PET-OMat, first guess at the structure, which DFT may not use (20 atoms): 8 s on 4 vCPUs (AMD EPYC).", "The learned potential PET-OMat, screening and relaxations of candidate slabs, 4 runs: from 1.7 min (at most 96 atoms, 1 face) to 4.9 min (at most 96 atoms, 6 faces) on 16 vCPUs (AMD EPYC), summing to 12 min.", "Our DFT code, r²SCAN single point, 16 runs (spin-polarised): from 29 s (40 atoms, 16 k-points, cell with vacuum) to 23 min (100 atoms, 60 k-points, cell with vacuum) on 16 vCPUs (AMD EPYC), summing to 54 min.", "Our DFT code, r²SCAN single point, 2 runs (20 atoms, spin-polarised): 19 s (100 k-points) and 29 s (105 k-points) on 4 vCPUs (AMD EPYC).", "Our DFT code, r²SCAN relaxation in a fixed cell, 8 runs (spin-polarised, cell with vacuum): from 57 s (40 atoms, 49 k-points, 2 steps) to 4.8 min (60 atoms, 12 k-points, 11 steps) on 16 vCPUs (AMD EPYC), summing to 21 min.", "Our DFT code, r²SCAN single point with band energies, 2 runs (spin-polarised, cell with vacuum): 3.6 min (60 atoms, 100 k-points, bands at 17 k-points) and 5.8 min (100 atoms, 15 k-points, bands at 18 k-points) on 16 vCPUs (AMD EPYC).", "Our DFT code, r²SCAN single point with band energies, 2 runs (20 atoms, bands at 1 k-point, spin-polarised): 12 s (32 k-points) and 19 s (64 k-points) on 4 vCPUs (AMD EPYC).", "Our DFT code, HSE06 single point, 3 runs (spin-polarised): from 94 s (20 atoms, 32 k-points) to 2.2 h (40 atoms, 16 k-points, cell with vacuum) on 16 vCPUs (AMD EPYC), summing to 3.8 h.", "Our DFT code, HSE06 single point, unfinished (60 atoms, 6 k-points, spin-polarised, cell with vacuum): 5.0 h on 16 vCPUs (AMD EPYC).", "Together these used 167 vCPU-hours.", "These runs were for 4 cuts of its faces together."]}}